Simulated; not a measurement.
{"formula": "Mg3Fe2O5", "space_group": "P-1", "property": "magnetocrystalline anisotropy and orbital moments", "method": {"name": "r²SCAN with spin–orbit coupling, by second variation with a local stand-in for r²SCAN's exchange–correlation kernel in the spins' response", "program": "dft", "known_error": "On insulators with first-row d³ or high-spin d⁵ ions in our tests, it missed the measured anisotropy by up to 0.35 meV per magnetic atom."}, "notes": ["These values belong to the calculated collinear order, which may well not be the real one, and another order would have others.", "Orbital moments are means over a site's atoms, within atomic spheres, in second variation, and positive where parallel to the atom's spin.", "The finest k-mesh has 672 points, with 113 empty bands and a smearing of 0.05 eV.", "An element's sites are numbered as they come in the structure.", "The remaining notes are on the crystal's structure and ground state.", "The crystal's structure is within 0.1 Å of space group C2/m.", "In our tests on oxides, the gap in r²SCAN with a U missed measured ones by 0.5 eV on average, and was about as often too wide as too narrow.", "r²SCAN+U can choose the wrong magnetic order, or give one to a crystal that really has none.", "With a U, an order of the d orbitals can distort a crystal far more than it really does."], "caution": "Some of these results are doubtful; see the notes after them.", "structure": {"cell": {"a": 4.206, "b": 5.21, "c": 5.233, "alpha": 81.6, "beta": 66.64, "gamma": 66.86}, "sites": [["Mg", "1a", 0, 0, 0], ["Mg", "2i", 0.3992, 0.8032, 0.3953], ["Fe", "2i", 0.1959, 0.4025, 0.2044], ["O", "1d", 0.5, 0, 0], ["O", "2i", 0.1038, 0.186, 0.6112], ["O", "2i", 0.3055, 0.6031, 0.7871]], "relaxed_in": "r²SCAN+U (U = 2.5 eV on Fe)", "starting_structure": "a calculated one from the Materials Project"}, "values": {"anisotropy_constant_MJ_per_m3": 0.2, "anisotropy_energy_meV_per_magnetic_atom": 0.061, "easy_axis": "[0.47 1 0.24]", "hard_axis": "[−0.13 −0.38 1]", "direction_is_clear_of_the_known_error": false, "orbital_moments_μB": {"spins along [0.47 1 0.24]": {"Fe": 0.054}, "spins along [1 −0.47 −0.27]": {"Fe": 0.051}}}, "ground_state": {"method": "r²SCAN+U", "program": "dft", "energy_above_hull_meV_per_atom": 16, "magnetic_order": "antiferromagnetic"}, "notes_on_the_results": {"notes": ["In the calculated order, spins are parallel out to 2.98 Å, and opposed in half of the Fe–Fe pairs at 3.03 Å and in all at 4.21 Å. The real crystal's pattern can be another.", "Spin–orbit coupling is added to the collinear state by second variation. In r²SCAN the spin moments within atomic spheres are Fe ±3.40, O3 ±0.04, O2 ±0.10 μB. This calculation leaves out the U, so its moments and gap differ from the ground state's. Without spin–orbit coupling, and on a rough k-mesh, the gap is about 0.3 eV.", "The easiest direction comes out as [0.47 1 0.24]. Spins along [1 −0.47 −0.27] cost 0.061 meV per magnetic atom more, and along [−0.13 −0.38 1], the hardest, 0.337. The barrier between the first two is K = 0.201 MJ/m³, to within about 0.005 from the k-points and their smearing. In our tests on insulators semilocal functionals have missed by as much as this K, so which direction is easiest is in some doubt.", "In meV per magnetic atom, the energy along [1 −0.47 −0.27] less that along [0.47 1 0.24] is made of +0.088 from spin–orbit coupling in second variation and −0.027 from the dipolar fields of every atom's moment, an anion's too (without a sample's shape). Half the change in each element's spin–orbit energy is Mg +0.000, Fe +0.087, O +0.002. That splits what two elements cause together equally between them, and would add up to the first part if second order were exact.", "The anisotropy is for 0 K, and includes the dipolar energy. We haven't tested the orbital moments against measurements. The anisotropy belongs to the distorted crystal, and can be quite different in space group C2/m, with which the relaxation began.", "The remaining notes are on the crystal's structure and ground state.", "The crystal's relaxation began in space group C2/m with 10 atoms in the primitive cell, and didn't keep that symmetry.", "Learned potentials relaxed some other structures of this formula and put them higher, and DFT didn't calculate them, so one may still be lower.", "The lowest calculated mixture of competing phases rests on the fitted energy of Fe, with which that metal's compounds are usually off by 0.1 eV for each of its atoms, and seldom by over 0.3. Alloys and other metal-rich compounds of Fe are left out in r²SCAN+U, and one of them might lower the mixture."]}, "run_times": {"this_property": ["r²SCAN single point with force-theorem magnetic anisotropy, 3 runs (20 atoms, spin-polarised): from 24 s (60 k-points) to 2.7 min (84 k-points, 672-point k-mesh for the non-self-consistent bands) on 16 vCPUs, summing to 3.6 min.", "pymatgen, Ewald sums of magnetic dipoles: 1 s on 4 vCPUs (AMD EPYC).", "Together these used 58 vCPU-minutes."]}}